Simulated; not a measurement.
{"series": "Capture at the levels of Zr_i in monoclinic ZrO₂", "what_changes": "the charge", "about": "These values are gathered from the members' own records, and the series may have further members that aren't given here. A pair of members is compared in the methods that have both. The methods disagree on it if two put it in opposite orders, each by more than any stated margin, and it's otherwise too close to tell if one is within that margin. Signs are counted likewise. A percentage is null where the mean size is within the margin. Agreement between methods doesn't show that they're right.", "quantities": [{"quantity": "the level above the valence band, in eV", "methods_and_checks": ["DFT, in supercells of 120 to 224 sites, with the screened hybrid HSE06, r²SCAN with 1/ε∞ of exact exchange (DD-r²SCAN), the middle-range hybrid HISS and plain r²SCAN. Each has its own band edges and its own curves, along the line between the two charges' minima. A small v is a vacancy. HSE06's levels passed their lab check, missing 55 measured ones, mostly in Si, Ge and GaN, by 0.13 eV on average (10% of the gap), while HISS's and r²SCAN's failed it. HSE06's differences within a host missed by 0.14 eV, nearly their own mean size, its only three in oxides were about 0.4 eV too shallow, and no gate oxide or silicon nitride was checked."], "members": [{"member": "(+4/+3)", "note": "Its own record has further notes.", "HSE06": 2.96, "DD-r²SCAN": 3.29, "HISS": 3.51}, {"member": "(+3/+2)", "HSE06": 3.68, "DD-r²SCAN": 4.16, "HISS": 4.41, "r²SCAN": 2.85}, {"member": "(+2/+1)", "note": "Its own record has further notes.", "HSE06": 4.02, "DD-r²SCAN": 4.38, "HISS": 4.68, "r²SCAN": 3.22}, {"member": "(+1/0)", "HSE06": 4.55, "DD-r²SCAN": 5.07, "HISS": 5.39, "r²SCAN": 3.69}, {"member": "(0/-1)", "note": "Its own record has further notes.", "HSE06": 4.86, "DD-r²SCAN": 5.26, "HISS": 5.54, "r²SCAN": 4.13}]}, {"quantity": "the mean of the two charges' relaxation energies, in eV", "methods_and_checks": ["DFT, in supercells of 120 to 224 sites, with the screened hybrid HSE06, r²SCAN with 1/ε∞ of exact exchange (DD-r²SCAN), the middle-range hybrid HISS and plain r²SCAN. Each has its own band edges and its own curves, along the line between the two charges' minima. A small v is a vacancy. These missed their lab check: 20 in HSE06, mostly in GaN, were too large by 0.17 eV on average (53% of their mean), as an offset and not a factor, though changes within a host were good to 28%."], "members": [{"member": "(+4/+3)", "note": "Its own record has further notes.", "HSE06": 0.84, "DD-r²SCAN": 0.87, "HISS": 0.91, "r²SCAN": 0.78}, {"member": "(+3/+2)", "HSE06": 0.75, "DD-r²SCAN": 0.78, "HISS": 0.81, "r²SCAN": 0.69}, {"member": "(+2/+1)", "note": "Its own record has further notes.", "HSE06": 0.72, "DD-r²SCAN": 0.76, "HISS": 0.77, "r²SCAN": 0.69}, {"member": "(+1/0)", "HSE06": 0.6, "DD-r²SCAN": 0.63, "HISS": 0.65, "r²SCAN": 0.54}, {"member": "(0/-1)", "note": "Its own record has further notes. HSE06's, DD-r²SCAN's, HISS's and r²SCAN's rest on an extended curve.", "HISS": 0.8}]}, {"quantity": "the classical barrier to capturing an electron, in eV, where the level is in the gap and the curves give one under 2.5", "methods_and_checks": ["DFT, in supercells of 120 to 224 sites, with the screened hybrid HSE06, r²SCAN with 1/ε∞ of exact exchange (DD-r²SCAN), the middle-range hybrid HISS and plain r²SCAN. Each has its own band edges and its own curves, along the line between the two charges' minima. A small v is a vacancy. These missed their lab check: half of 16 in HSE06 were 0.12 to 2.3 eV where the measured activation energy is under 0.09, so a high one doesn't show that the real capture is slow."], "members": [{"member": "(+4/+3)", "note": "Its own record has further notes. HSE06's, DD-r²SCAN's, HISS's and r²SCAN's rest on an extended curve."}, {"member": "(+3/+2)"}, {"member": "(+2/+1)", "note": "Its own record has further notes. r²SCAN's rests on an extended curve.", "r²SCAN": 0.03}, {"member": "(+1/0)", "HSE06": 0.01, "DD-r²SCAN": 0.06, "HISS": 0.01, "r²SCAN": 0.0}, {"member": "(0/-1)", "note": "Its own record has further notes. HSE06's, DD-r²SCAN's, HISS's and r²SCAN's rest on an extended curve.", "DD-r²SCAN": 0.07, "HISS": 0.05}]}, {"quantity": "the classical barrier to capturing a hole, in eV, where the level is in the gap and the curves give one under 2.5", "methods_and_checks": ["DFT, in supercells of 120 to 224 sites, with the screened hybrid HSE06, r²SCAN with 1/ε∞ of exact exchange (DD-r²SCAN), the middle-range hybrid HISS and plain r²SCAN. Each has its own band edges and its own curves, along the line between the two charges' minima. A small v is a vacancy. These missed their lab check: half of 16 in HSE06 were 0.12 to 2.3 eV where the measured activation energy is under 0.09, so a high one doesn't show that the real capture is slow."], "members": [{"member": "(+4/+3)", "note": "Its own record has further notes."}, {"member": "(+3/+2)", "note": "HSE06's is over 2.5."}, {"member": "(+2/+1)", "note": "Its own record has further notes. HSE06's is over 2.5."}, {"member": "(+1/0)", "note": "HSE06's is over 2.5."}, {"member": "(0/-1)", "note": "Its own record has further notes. HSE06's is over 2.5."}]}]}